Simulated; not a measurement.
{"formula": "Lu2In", "space_group": "P6_3/mmc", "property": "magnetic moments under pressure", "method": {"name": "r²SCAN, from cells of slightly less and more volume with the shape and atoms relaxed, at 0 K", "program": "dft", "known_error": "In our tests of r²SCAN on three strongly magnetic metals, the net moment's fall with pressure was within 12% of the measured one in two of them, but three times too small in YFe₂, and in 29 crystals whose d ln m/d ln V was 1 or more, another meta-GGA found no magnetic order in half, and typically differed by a factor of two in the rest."}, "caution": "The crystal's structure or ground state is in some doubt; see the notes after the results.", "structure": {"cell": {"a": 5.237, "c": 6.556}, "sites": [["Lu", "2a", 0, 0, 0], ["Lu", "2c", "1/3", "2/3", 0.25], ["In", "2d", "1/3", "2/3", 0.75]], "relaxed_in": "r²SCAN", "starting_structure": "a calculated one from the Materials Project"}, "values": {"log_moment_slope_with_log_volume": -4.08, "hydrostatic_bulk_modulus_GPa": 63.3}, "ground_state": {"method": "r²SCAN", "program": "dft", "energy_above_hull_meV_per_atom": 0, "magnetic_order": "ferromagnetic", "kind_of_order_is_decided_in_this_method": false}, "notes_on_the_results": {"notes": ["With 2% less and more volume (steps of 0.02 in ln V), and the shape and atoms relaxed, in the same magnetic order, the pressure changes by +1.32 and −1.21 GPa, which is a bulk modulus of 63.3 GPa. Each 1% of volume changes a by 0.30% and c by 0.40%.", "The integral of the spin density's size, which is 0.16 μB per atom, changes by +6.65% when squeezed and by −9.67% when stretched, so d ln m/d ln V is −4.08. The net moment changes by +0.029 and −0.041 μB per formula unit.", "The remaining notes are on the crystal's structure and ground state.", "The magnetic order is undecided, since the lowest states are too close to rank with confidence. DFT often gives a metal weak moments that the real one lacks, so this one's may not be real."]}, "run_times": {"this_property": ["r²SCAN relaxation in a fixed cell, 5 runs (6 atoms, 800 k-points, spin-polarised, 1 step): 16 to 21 s each on 16 vCPUs (AMD EPYC), summing to 92 s."]}}